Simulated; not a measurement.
{"formula": "Am4Se7S", "space_group": "P1", "property": "Bader charges", "method": {"name": "r²SCAN, with Bader's analysis of the density", "program": "our DFT code", "known_error": "In our tests on over 100 crystals, our DFT code's and VASP's mean charges of an element differed by 0.01 e in the median, and by about 0.3 e at most, in perchlorates, where our DFT code's match a calculation with all the electrons."}, "notes": ["Sites are numbered by element in the order of the structure's list, and are given only where an element's atoms differ by 0.05 e or more.", "A Bader charge is not an oxidation state: in a salt it's usually smaller, and in an alloy it also counts how the atoms share the space.", "Our own script averages the atoms' charges, and gives any maximum of the density on a bond between two like atoms of a non-metal or metalloid to those atoms.", "Electrons between the atoms, as in an electride, count as an atom's unless the density has a maximum there.", "The values leave out spin–orbit coupling.", "The remaining notes are on the crystal's structure and ground state.", "Nearly all the compounds of Am from which the hull is built are copies of like elements' compounds, so a missing competing phase is likelier than usual.", "A partly filled 5f shell has several states in r²SCAN, and a calculation can end in one that is up to 0.1 eV per atom above the lowest, with another gap and another ranking of the magnetic orders. In our tests against measurement, r²SCAN bound trivalent americium too weakly, by about 0.8 eV for each Am atom, and tetravalent by 0.4. So it can make americium divalent where it really isn't.", "The ground state's moments on americium are the spins alone, without the orbital moments that spin–orbit coupling brings. In trivalent americium, the usual kind, the orbital moment cancels the spin, so americium may really have no moment.", "r²SCAN puts the filled 5f levels of americium too high and the empty ones too low, which can close a gap, and then makes its magnetic order unreliable.", "r²SCAN can give a metal moments that are too large, or that the real one lacks, and can choose the wrong order."], "values": {"mean_charges_e": {"Am": 1.61, "Se": -0.75, "S": -1.22}, "charges_of_unlike_sites_e": {"Se1": -1.1, "Se2": -0.48, "Se3": -0.47, "Se4": -1.11, "Se5": -1.11, "Se6": -0.48, "Se7": -0.47}, "mean_basin_volumes_Å3": {"Am": 20.2, "Se": 25.7, "S": 26.1}}, "structure": {"cell": {"a": 4.117, "b": 8.191, "c": 8.51, "alpha": 90.15, "beta": 90.03, "gamma": 90.04}, "sites": [["Am", "1a", 0, 0, 0], ["Am", "1a", 0.0205, 0.4998, 0.0119], ["Am", "1a", 0.4928, 0.7647, 0.5812], ["Am", "1a", 0.5237, 0.2501, 0.5812], ["Se", "1a", 0.0155, 0.5049, 0.6584], ["Se", "1a", 0.0617, 0.2458, 0.2961], ["Se", "1a", 0.452, 0.0089, 0.2908], ["Se", "1a", 0.5039, 0.7512, 0.9298], ["Se", "1a", 0.5147, 0.2521, 0.9305], ["Se", "1a", 0.5619, 0.5101, 0.2951], ["Se", "1a", 0.9527, 0.7486, 0.2956], ["S", "1a", 0.0013, 0.0045, 0.6575]], "relaxed_in": "r²SCAN", "starting_structure": "a guess, made by putting other elements into another crystal's structure, with its cell estimated from like compounds, by learned potentials and a fit to DFT's volumes"}, "ground_state": {"method": "r²SCAN", "program": "our DFT code", "energy_above_hull_meV_per_atom": 4, "magnetic_order": "ferromagnetic"}, "run_times": {"this_property": ["Our DFT code, r²SCAN single point with Bader charges (12 atoms, 288 k-points, spin-polarised): 5.1 min on 16 vCPUs (Intel Xeon)."]}}